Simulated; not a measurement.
{"step": "Mo(NH)(OH)Cl* → Mo(OH)Cl* + NH*", "face": "β-Mo₂N(001)", "about": "Part of a network of reactions for the thermal atomic layer deposition of Mo2N on itself. The slab was cut from the crystal at rev-vdW-DF2's lattice (a = 4.244, c = 7.987 Å), and is 10.3 Å thick, with its lowest 67% of atoms held and Mo and N outermost. In rev-vdW-DF2 it had the lowest surface energy of 12 endings with the film's own formula, of 8 low-index faces that aren't polar, each in its smallest cell. In rev-vdW-DF2's tests of this slab with Cl, CO and an adatom, a finer k-mesh than the energies' moved an energy of adsorption by up to 0.03 eV (1.3%), a wider cell (where the site was the same) by 0.01 eV (0.4%), and more held layers by 0.01 eV (0.6%), where the percentages are of those energies' mean size. In rev-vdW-DF2 3.5% of the bulk crystal's phonon modes are imaginary, down to 125i cm⁻¹, so it may distort, though this slab didn't. By that functional's static energies this ending would take up more N wherever the film is stable, so a lone fragment here binds to a face that would probably be partly covered. Vibrations are taken on a rigid slab, so by the reduced mass the stretch of a bond to one of its N, other than H's, can be a quarter or more too low. The film is taken to be this form of the crystal, though it may grow in another, or be amorphous.", "method": "Plane-wave PAW DFT in our DFT code. rev-vdW-DF2 made the structures and vibrations, from starts that learned potentials proposed, and r²SCAN+rVV10, optB88-vdW and RPBE are single points on those structures. optB88-vdW is close kin to rev-vdW-DF2, so their agreement shows little, and RPBE has no dispersion, so it binds large fragments too weakly. A star marks what is adsorbed. Each fragment is alone in its cell on a clean face, where a film that grows is crowded and rough. Energies are electronic, with no zero-point energy unless they say so. The slab is Mo72N36, with its lowest 72 atoms held, in a cell of 1.08 nm² by 27.5 Å, with a dipole correction. Its k-mesh is 2×2 shifted for structures and 3×3 shifted for energies, which are extrapolated from a Gaussian smearing of 0.2 eV. Each energy had a search for lower electronic states. rev-vdW-DF2's also tested for a magnet, and the other methods have spin only where it found one. Wavenumbers are with the slab held still, so by the reduced mass the stretch of a bond to one of its atoms is too low, by up to about half where that atom is much the lighter. Reactants and products are each at their lowest found, and apart, from runs that aren't among those timed here. Atoms count as bonded within 1.22 times the sum of their covalent radii plus 0.1 Å, and hollows of different stacking aren't told apart.", "search": "The learned potential PET-MAD began 18 scans and 40 guesses with the bonds half made, and refined the lowest, which it also tried at 24 other places. Another learned potential climbed from 32 copies of the lowest tops. DFT tried 4 of the lowest paths, and a lower one may exist. Moves between sites and conformers are taken to be faster than the step. One calculator jumped between all these structures, which is the likely cause of any warning on its trajectory's energy.", "known_errors": ["Against 15 barriers of small molecules on Ru, Rh, Ir and NiAl, derived from measurements (three are those of functionals that match molecular beams, one of them RPBE), the mean absolute error was 0.41 eV (46% of the mean size) in rev-vdW-DF2, 0.50 (55%) in r²SCAN+rVV10, 0.35 (39%) in optB88-vdW and 0.16 (18%) in RPBE. On average rev-vdW-DF2 put the 7 from the gas 0.56 eV (77%) too low, the 5 splittings on the surface 0.29 eV (31%) too low and the 3 recombinations 0.28 eV (22%) too high. In rev-vdW-DF2, 29 differences between them of over 0.2 eV (0.87 on average) were 58% off, and 86% had the right sign. So rev-vdW-DF2 missed our pass mark (0.2 eV and 25%, with differences under 50% off and 85% right in sign). RPBE met it. Trends between faces are barely tested. No measured case had a halogen, a precursor or a large ligand, or was on Mo or a silicide.", "In all 26 whole reactions that were checked against tabulated enthalpies (of metal halides, carbonyls and RuO₄), all four methods put the way from the gaseous precursor to the film too far uphill, by a mean 1.6 to 1.9 eV a molecule (47% to 57% of the mean size). Their spread doesn't show this error, and how it's shared among the steps is unknown.", "A random 162 steps were searched again on PET-MAD alone, about three times as hard and from another seed. In rev-vdW-DF2 its top was over 0.1 eV lower (about 14% of a typical barrier) in 24, and that much higher in 11. Only 10 of the lower ones were converged saddles that lead to the products, and those were at most 0.5 eV lower.", "As a test of the program alone, VASP made r²SCAN+rVV10 single points on the same structures for 1099 steps of smaller fragments without spin. Its barriers differed from our DFT code's by a mean 0.004 eV (0.6% of their mean size), and by at most 0.03."], "outcome": "The top is a saddle that was converged on DFT's forces, with a negative curvature along its mode. DFT relaxations from its two sides gave the structures before and after it. Those could stop at 0.05 eV/Å, so either may be a shelf and no true minimum.", "top_above_the_reactants_eV": {"rev-vdW-DF2": 1.24, "r²SCAN+rVV10": 1.3, "optB88-vdW": 1.18, "RPBE": 1.31, "range": "0.13 eV, 10% of their mean size (0.12 eV without RPBE)"}, "reaction_energy_eV": {"rev-vdW-DF2": -0.01, "r²SCAN+rVV10": 0.17, "optB88-vdW": -0.04, "RPBE": 0.1, "range": "0.21 eV, of values near zero (0.21 eV without RPBE)", "signs": "differ"}, "rates": {"about": "By transition-state theory, at kT/h over the highest in free energy of the top and the two sides, with no tunnelling, diffusion or count of equivalent paths. Where two fragments meet, a constant is per site, and is to be multiplied by both coverages. The adsorbate's atoms vibrate harmonically on a rigid slab, with imaginary modes and those under 50 cm⁻¹ raised to that, which understates the entropy of what is loosely bound.", "°C": [200, 300, 400], "forward": {"rev-vdW-DF2_zero_point_change_to_the_top_eV": -0.03, "rev-vdW-DF2_prefactor_over_the_top_at_300_°C_per_s": "2.2e+12", "log10_rate_constant_per_s": {"rev-vdW-DF2": [-0.6, 1.6, 3.3], "r²SCAN+rVV10": [-1.3, 1.1, 2.8], "optB88-vdW": [0.0, 2.2, 3.7], "RPBE": [-1.3, 1.1, 2.8], "range": [1.3, 1.1, 0.9], "range_without_RPBE": [1.3, 1.1, 0.9]}}, "backward": {"rev-vdW-DF2_zero_point_change_to_the_top_eV": -0.03, "rev-vdW-DF2_prefactor_over_the_top_at_300_°C_per_s": "6.3e+12", "log10_rate_constant_per_s": {"rev-vdW-DF2": [-0.3, 2.0, 3.6], "r²SCAN+rVV10": [1.0, 3.1, 4.6], "optB88-vdW": [0.1, 2.3, 3.9], "RPBE": [0.2, 2.4, 4.0], "range": [1.3, 1.1, 1.0], "range_without_RPBE": [1.3, 1.1, 1.0]}}}, "in_rev-vdW-DF2": {"apart": {"Mo(NH)(OH)Cl*": "Mo to 4 Mo; Cl to 1 Mo; N to 1 Mo; O to 1 Mo", "Mo(OH)Cl*": "Mo to 4 Mo; Cl to 1 Mo; O to 1 Mo", "NH*": "N to 4 Mo"}, "along_the_path": {"before": {"eV_against_the_top_on_the_structures_mesh": -0.14, "parting_Mo1–N3_Å": 2.13, "bonded": "Mo to 3 Mo; Cl to 1 Mo; N to 2 Mo; O to 1 Mo"}, "top": {"eV_against_the_top_on_the_structures_mesh": 0.0, "parting_Mo1–N3_Å": 2.56, "bonded": "Mo to 3 Mo; Cl to 1 Mo; N to 2 Mo; O to 1 Mo"}, "after": {"eV_against_the_top_on_the_structures_mesh": -1.28, "parting_Mo1–N3_Å": 3.78, "bonded": "Mo to 4 Mo; Cl to 1 Mo; N to 4 Mo; O to 1 Mo"}}, "at_the_top": {"bonds_to_the_slab_Å": {"Mo1–Mo(s)": [2.27, 2.78, 2.94], "Cl2–Mo(s)": [2.49], "N3–Mo(s)": [2.1, 2.15], "O5–Mo(s)": [2.14]}, "own_bonds_Å": {"Mo1–Cl2": 2.45, "Mo1–N3": 2.56, "N3–H4": 1.03, "Mo1–O5": 2.04, "O5–H6": 0.98}, "bader_charge_e": -1.23, "bader_charges_e": {"Mo1": 0.84, "Cl2": -0.6, "N3": -1.17, "H4": 0.31, "O5": -1.15, "H6": 0.55}, "work_function_eV": {"clean": 4.15, "with_it": 4.03}, "d_band_centre_of_the_bonded_atoms_when_clean_eV": -0.32, "largest_move_of_a_slab_atom_Å": 0.4, "wavenumbers_cm-1": "122i 88 105 153 186 201 221 266 283 362 459 480 536 649 737 811 3268 3565", "structure_Å": "Mo1 0.00 0.00 1.60; Cl2 1.35 -1.96 2.18; N3 2.19 1.29 1.35; H4 2.15 2.17 1.89; O5 -1.77 0.97 1.93; H6 -1.74 1.87 2.31; Mo(s) 0.78 1.05 -0.25; Mo(s) -2.16 0.93 -0.18; Mo(s) 0.64 -2.02 -0.21; Mo(s) 3.65 1.12 -0.16"}}, "run_times": ["a search for a fragment's poses with the learned potential PET-MAD (114 atoms): 1,218 s on 16 vCPUs (Intel Xeon).", "a search for a step's saddles with the learned potential PET-MAD (114 atoms): 1,513 s on 16 vCPUs (Intel Xeon).", "rev-vdW-DF2 search for a saddle and its ends in our DFT code, with the learned potential PET-MAD choosing the steps, 2 runs (114 atoms): 1,497 to 2,304 s each on 16 vCPUs (AMD EPYC, Intel Xeon).", "rev-vdW-DF2 relaxation of a slab in our DFT code (108 atoms): 56 s on 16 vCPUs (AMD EPYC).", "rev-vdW-DF2 single point on a slab in our DFT code, with a search for lower electronic states, 3 runs (108 to 114 atoms): 31 to 1,487 s each on 16 vCPUs (AMD EPYC, Intel Xeon).", "r²SCAN+rVV10 single point on a slab in our DFT code, with a search for lower electronic states, 2 runs (108 to 114 atoms): 227 to 629 s each on 16 vCPUs (AMD EPYC, Intel Xeon).", "optB88-vdW single point on a slab in our DFT code, with a search for lower electronic states, 2 runs (108 to 114 atoms): 95 to 106 s each on 16 vCPUs (AMD EPYC, Intel Xeon).", "RPBE single point on a slab in our DFT code, with a search for lower electronic states, 2 runs (108 to 114 atoms): 76 to 122 s each on 16 vCPUs (AMD EPYC, Intel Xeon).", "searches for saddles and their ends with a learned potential, and not DFT (114 atoms): 24 s on one shared H100.", "rev-vdW-DF2 force constants of an adsorbate by finite differences in our DFT code (114 atoms): 1,071 s on 16 vCPUs (AMD EPYC)."]}